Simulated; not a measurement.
{"material": "amorphous Zr₀.₈Sr₀.₂O₁.₁N₀.₄₇ on GaN", "family": "amorphous insulators on GaN and silicon carbide", "design": {"channel": "GaN", "host": "Zr", "guest": "Sr", "share": 0.2, "nitrogen": 0.3}, "what": "one periodic stack of amorphous Zr₀.₈Sr₀.₂O₁.₁N₀.₄₇ and GaN(0001), with two interfaces", "formula": "Ga120Sr8Zr34H18N142O52", "method": "Quenched from the melt with the learned potential PET-MAD, and partly relaxed in r²SCAN with the channel's inner planes held. The barriers use this stack's line-up, HSE06 edges for the channel, and dielectric-dependent PBE0 edges for the vibrating glass. The channel is two mirrored halves, whose backs are capped with hydrogen and face each other across a gap.", "check_against_measurements": {"summary": "Barriers for holes were compared with 18 photoemission values from three groups, mostly of simple oxides on GaN. A change of insulator within one group's values was 0.63 eV off, against 1.03 eV for predicting no change, but among the metal oxides alone it was hardly better than predicting no change. Barriers for electrons failed the same check (1.6 eV off, no better than no change), and oxynitrides, the interface's own dipole and the other properties are unchecked.", "properties": {"barrier for holes": {"bar": "missed, with an error in a change of 0.63 eV, where 0.5 was allowed and predicting no change gives 1.03", "least_change_taken_as_resolved": "0.65 eV"}}, "failed": {"barrier for electrons": "an error in a change of 1.63 eV, against a bar of 0.50 and 1.60 for predicting no change"}}, "known_limit": "Against 12 measured cases on GaN and SiC, ten of this method's conduction edges were within about 0.8 eV, as often high as low. MgO's was about 3 eV too low, and that of an oxide of Al and Ti 1.5 eV too high. So a change in the barrier for electrons between insulators was no better than predicting none.", "caveats": ["By our own rule, a cell is partly crystallised if its cations' strongest Bragg peak is over half a perfect crystal's. Glassy ones have 0.15 to 0.4 of it, and some lie between.", "The hybrid's gaps of these glasses can miss those of real films by about 2 eV either way. Silica's is 9.9 eV against a measured 8.9 (Afanas'ev and Stesmans, 2000), and MgO's barriers on GaN are 2.3 eV for holes and 0.1 for electrons, against a measured 1.2 and 2.8 (Supardan and colleagues, 2019)."], "against_photoemission": "This very pair wasn't compared. In the check's ZrO₂ on GaN, the insulator's conduction edge over the channel's valence edge is 0.32 eV below one group's measured value, and the barrier for holes is 0.75 eV above one group's measured value. Nitrogen moves the valence edge, and this design may miss by another amount.", "quench_ps": 13.8, "partly_crystallised": false, "strongest_bragg_peak_of_the_cations": 0.335, "barriers_ev": {"electrons": 1.03, "holes": -0.176}, "r2scan_gap_at_one_k_point_ev": 1.753, "largest_force_left_ev_angstrom": 0.122, "structure_from_learned_potential": {"lattice_angstrom": [[9.567, 5.524, 0.0], [-9.567, 5.524, 0.0], [0.0, 0.0, 46.664]], "sites_fractional": [["Ga", 0.0011, 0.5063, 0.599], ["Ga", 0.1696, 0.8374, 0.599], ["Ga", 0.998, 0.9971, 0.6008], ["Ga", 0.1651, 0.3324, 0.5928], ["Ga", 0.3317, 0.668, 0.6013], ["Ga", 0.3356, 0.1663, 0.6026], ["Ga", 0.5015, 0.4963, 0.6015], ["Ga", 0.6673, 0.8341, 0.6006], ["Ga", 0.5039, 0.0018, 0.6027], ["Ga", 0.6749, 0.3345, 0.6024], ["Ga", 0.8345, 0.6667, 0.6007], ["Ga", 0.839, 0.1683, 0.6055], ["N", 0.1688, 0.6698, 0.5862], ["N", 0.3387, 0.0039, 0.5875], ["N", 0.1676, 0.1655, 0.5875], ["N", 0.3348, 0.5, 0.5879], ["N", 0.4993, 0.8323, 0.5878], ["N", 0.5035, 0.3308, 0.5888], ["N", 0.6642, 0.6656, 0.5873], ["N", 0.8344, 0.0026, 0.5882], ["N", 0.6733, 0.1667, 0.5887], ["N", 0.8332, 0.5008, 0.5864], ["N", 0.0005, 0.8339, 0.5867], ["N", 0.9994, 0.3355, 0.5872], ["Ga", 0.1671, 0.6672, 0.5449], ["Ga", 0.3351, 0.0008, 0.5457], ["Ga", 0.1671, 0.1642, 0.5447], ["Ga", 0.3359, 0.5024, 0.5448], ["Ga", 0.5002, 0.8339, 0.5459], ["Ga", 0.501, 0.3327, 0.5463], ["Ga", 0.6666, 0.6668, 0.5456], ["Ga", 0.8332, 0.001, 0.5461], ["Ga", 0.6677, 0.1665, 0.5467], ["Ga", 0.8323, 0.4999, 0.5452], ["Ga", 0.9996, 0.8328, 0.5452], ["Ga", 0.997, 0.3328, 0.5448], ["N", 0.0, 0.5, 0.5319], ["N", 0.1667, 0.8333, 0.5319], ["N", 0.0, 0.0, 0.5319], ["N", 0.1667, 0.3333, 0.5319], ["N", 0.3333, 0.6667, 0.5319], ["N", 0.3333, 0.1667, 0.5319], ["N", 0.5, 0.5, 0.5319], ["N", 0.6667, 0.8333, 0.5319], ["N", 0.5, 0.0, 0.5319], ["N", 0.6667, 0.3333, 0.5319], ["N", 0.8333, 0.6667, 0.5319], ["N", 0.8333, 0.1667, 0.5319], ["Ga", 0.0, 0.5, 0.49], ["Ga", 0.1667, 0.8333, 0.49], ["Ga", 0.0, 0.0, 0.49], ["Ga", 0.1667, 0.3333, 0.49], ["Ga", 0.3333, 0.6667, 0.49], ["Ga", 0.3333, 0.1667, 0.49], ["Ga", 0.5, 0.5, 0.49], ["Ga", 0.6667, 0.8333, 0.49], ["Ga", 0.5, 0.0, 0.49], ["Ga", 0.6667, 0.3333, 0.49], ["Ga", 0.8333, 0.6667, 0.49], ["Ga", 0.8333, 0.1667, 0.49], ["N", 0.1667, 0.6667, 0.4762], ["N", 0.3333, 1.0, 0.4762], ["N", 0.1667, 0.1667, 0.4762], ["N", 0.3333, 0.5, 0.4762], ["N", 0.5, 0.8333, 0.4762], ["N", 0.5, 0.3333, 0.4762], ["N", 0.6667, 0.6667, 0.4762], ["N", 0.8333, 1.0, 0.4762], ["N", 0.6667, 0.1667, 0.4762], ["N", 0.8333, 0.5, 0.4762], ["N", 0.0, 0.8333, 0.4762], ["N", 1.0, 0.3333, 0.4762], ["Ga", 0.1667, 0.6667, 0.4343], ["Ga", 0.3333, 1.0, 0.4343], ["Ga", 0.1667, 0.1667, 0.4343], ["Ga", 0.3333, 0.5, 0.4343], ["Ga", 0.5, 0.8333, 0.4343], ["Ga", 0.5, 0.3333, 0.4343], ["Ga", 0.6667, 0.6667, 0.4343], ["Ga", 0.8333, 1.0, 0.4343], ["Ga", 0.6667, 0.1667, 0.4343], ["Ga", 0.8333, 0.5, 0.4343], ["Ga", 0.0, 0.8333, 0.4343], ["Ga", 1.0, 0.3333, 0.4343], ["N", 0.0, 0.5, 0.4206], ["N", 0.1667, 0.8333, 0.4206], ["N", 0.0, 0.0, 0.4206], ["N", 0.1667, 0.3333, 0.4206], ["N", 0.3333, 0.6667, 0.4206], ["N", 0.3333, 0.1667, 0.4206], ["N", 0.5, 0.5, 0.4206], ["N", 0.6667, 0.8333, 0.4206], ["N", 0.5, 0.0, 0.4206], ["N", 0.6667, 0.3333, 0.4206], ["N", 0.8333, 0.6667, 0.4206], ["N", 0.8333, 0.1667, 0.4206], ["Ga", 0.0, 0.5, 0.3786], ["Ga", 0.1667, 0.8333, 0.3786], ["Ga", 0.0, 0.0, 0.3786], ["Ga", 0.1667, 0.3333, 0.3786], ["Ga", 0.3333, 0.6667, 0.3786], ["Ga", 0.3333, 0.1667, 0.3786], ["Ga", 0.5, 0.5, 0.3786], ["Ga", 0.6667, 0.8333, 0.3786], ["Ga", 0.5, 0.0, 0.3786], ["Ga", 0.6667, 0.3333, 0.3786], ["Ga", 0.8333, 0.6667, 0.3786], ["Ga", 0.8333, 0.1667, 0.3786], ["N", 0.1667, 0.6667, 0.3649], ["N", 0.3333, 1.0, 0.3649], ["N", 0.1667, 0.1667, 0.3649], ["N", 0.3333, 0.5, 0.3649], ["N", 0.5, 0.8333, 0.3649], ["N", 0.5, 0.3333, 0.3649], ["N", 0.6667, 0.6667, 0.3649], ["N", 0.8333, 1.0, 0.3649], ["N", 0.6667, 0.1667, 0.3649], ["N", 0.8333, 0.5, 0.3649], ["N", 0.0, 0.8333, 0.3649], ["N", 1.0, 0.3333, 0.3649], ["H", 0.3333, 1.0, 0.3431], ["H", 0.1667, 0.1667, 0.3431], ["H", 0.3333, 0.5, 0.3431], ["H", 0.5, 0.8333, 0.3431], ["H", 0.6667, 0.6667, 0.3431], ["H", 0.6667, 0.1667, 0.3431], ["H", 0.8333, 0.5, 0.3431], ["H", 0.0, 0.8333, 0.3431], ["H", 1.0, 0.3333, 0.3431], ["Ga", 0.9945, 0.4992, 0.0023], ["Ga", 0.1603, 0.8292, 0.0029], ["Ga", 0.9942, 0.0135, 0.9995], ["Ga", 0.1697, 0.3415, 0.998], ["Ga", 0.3257, 0.6673, 0.9989], ["Ga", 0.3387, 0.1619, 0.996], ["Ga", 0.4984, 0.5015, 0.999], ["Ga", 0.6614, 0.8354, 0.9986], ["Ga", 0.4957, 0.0001, 0.0093], ["Ga", 0.6699, 0.3432, 0.9977], ["Ga", 0.8333, 0.6827, 0.9997], ["Ga", 0.8495, 0.1575, 0.9971], ["N", 0.1623, 0.6634, 0.0153], ["N", 0.3286, 0.9984, 0.0158], ["N", 0.1725, 0.1726, 0.0108], ["N", 0.333, 0.5035, 0.0133], ["N", 0.4943, 0.8314, 0.0144], ["N", 0.499, 0.3327, 0.0121], ["N", 0.6613, 0.6689, 0.0135], ["N", 0.8242, 0.9926, 0.0163], ["N", 0.6727, 0.1681, 0.0085], ["N", 0.8314, 0.5094, 0.0136], ["N", 0.0002, 0.8463, 0.0141], ["N", 0.9984, 0.3311, 0.0133], ["Ga", 0.1669, 0.6661, 0.0564], ["Ga", 0.3304, 0.0003, 0.0572], ["Ga", 0.1679, 0.1676, 0.0542], ["Ga", 0.3333, 0.5, 0.0551], ["Ga", 0.4997, 0.8301, 0.0565], ["Ga", 0.4993, 0.3333, 0.0545], ["Ga", 0.6659, 0.6668, 0.0552], ["Ga", 0.8321, 0.9985, 0.0566], ["Ga", 0.671, 0.1699, 0.0555], ["Ga", 0.8331, 0.5021, 0.0554], ["Ga", 0.999, 0.8351, 0.0558], ["Ga", 0.0005, 0.3327, 0.0553], ["N", 0.0, 0.5, 0.0694], ["N", 0.1667, 0.8333, 0.0694], ["N", 0.0, 0.0, 0.0694], ["N", 0.1667, 0.3333, 0.0694], ["N", 0.3333, 0.6667, 0.0694], ["N", 0.3333, 0.1667, 0.0694], ["N", 0.5, 0.5, 0.0694], ["N", 0.6667, 0.8333, 0.0694], ["N", 0.5, 0.0, 0.0694], ["N", 0.6667, 0.3333, 0.0694], ["N", 0.8333, 0.6667, 0.0694], ["N", 0.8333, 0.1667, 0.0694], ["Ga", 0.0, 0.5, 0.1113], ["Ga", 0.1667, 0.8333, 0.1113], ["Ga", 0.0, 0.0, 0.1113], ["Ga", 0.1667, 0.3333, 0.1113], ["Ga", 0.3333, 0.6667, 0.1113], ["Ga", 0.3333, 0.1667, 0.1113], ["Ga", 0.5, 0.5, 0.1113], ["Ga", 0.6667, 0.8333, 0.1113], ["Ga", 0.5, 0.0, 0.1113], ["Ga", 0.6667, 0.3333, 0.1113], ["Ga", 0.8333, 0.6667, 0.1113], ["Ga", 0.8333, 0.1667, 0.1113], ["N", 0.1667, 0.6667, 0.125], ["N", 0.3333, 1.0, 0.125], ["N", 0.1667, 0.1667, 0.125], ["N", 0.3333, 0.5, 0.125], ["N", 0.5, 0.8333, 0.125], ["N", 0.5, 0.3333, 0.125], ["N", 0.6667, 0.6667, 0.125], ["N", 0.8333, 1.0, 0.125], ["N", 0.6667, 0.1667, 0.125], ["N", 0.8333, 0.5, 0.125], ["N", 0.0, 0.8333, 0.125], ["N", 1.0, 0.3333, 0.125], ["Ga", 0.1667, 0.6667, 0.167], ["Ga", 0.3333, 1.0, 0.167], ["Ga", 0.1667, 0.1667, 0.167], ["Ga", 0.3333, 0.5, 0.167], ["Ga", 0.5, 0.8333, 0.167], ["Ga", 0.5, 0.3333, 0.167], ["Ga", 0.6667, 0.6667, 0.167], ["Ga", 0.8333, 1.0, 0.167], ["Ga", 0.6667, 0.1667, 0.167], ["Ga", 0.8333, 0.5, 0.167], ["Ga", 0.0, 0.8333, 0.167], ["Ga", 1.0, 0.3333, 0.167], ["N", 0.0, 0.5, 0.1807], ["N", 0.1667, 0.8333, 0.1807], ["N", 0.0, 0.0, 0.1807], ["N", 0.1667, 0.3333, 0.1807], ["N", 0.3333, 0.6667, 0.1807], ["N", 0.3333, 0.1667, 0.1807], ["N", 0.5, 0.5, 0.1807], ["N", 0.6667, 0.8333, 0.1807], ["N", 0.5, 0.0, 0.1807], ["N", 0.6667, 0.3333, 0.1807], ["N", 0.8333, 0.6667, 0.1807], ["N", 0.8333, 0.1667, 0.1807], ["Ga", 0.0, 0.5, 0.2226], ["Ga", 0.1667, 0.8333, 0.2226], ["Ga", 0.0, 0.0, 0.2226], ["Ga", 0.1667, 0.3333, 0.2226], ["Ga", 0.3333, 0.6667, 0.2226], ["Ga", 0.3333, 0.1667, 0.2226], ["Ga", 0.5, 0.5, 0.2226], ["Ga", 0.6667, 0.8333, 0.2226], ["Ga", 0.5, 0.0, 0.2226], ["Ga", 0.6667, 0.3333, 0.2226], ["Ga", 0.8333, 0.6667, 0.2226], ["Ga", 0.8333, 0.1667, 0.2226], ["N", 0.1667, 0.6667, 0.2363], ["N", 0.3333, 1.0, 0.2363], ["N", 0.1667, 0.1667, 0.2363], ["N", 0.3333, 0.5, 0.2363], ["N", 0.5, 0.8333, 0.2363], ["N", 0.5, 0.3333, 0.2363], ["N", 0.6667, 0.6667, 0.2363], ["N", 0.8333, 1.0, 0.2363], ["N", 0.6667, 0.1667, 0.2363], ["N", 0.8333, 0.5, 0.2363], ["N", 0.0, 0.8333, 0.2363], ["N", 1.0, 0.3333, 0.2363], ["H", 0.3333, 1.0, 0.2582], ["H", 0.1667, 0.1667, 0.2582], ["H", 0.3333, 0.5, 0.2582], ["H", 0.5, 0.8333, 0.2582], ["H", 0.6667, 0.6667, 0.2582], ["H", 0.6667, 0.1667, 0.2582], ["H", 0.8333, 0.5, 0.2582], ["H", 0.0, 0.8333, 0.2582], ["H", 1.0, 0.3333, 0.2582], ["O", 0.0763, 0.1087, 0.6931], ["N", 0.1338, 0.7109, 0.8025], ["O", 0.0621, 0.4931, 0.6897], ["O", 0.0021, 0.5228, 0.6384], ["O", 0.8283, 0.5545, 0.804], ["N", 0.5835, 0.2016, 0.8405], ["Zr", 0.1561, 0.6806, 0.6638], ["Zr", 0.0682, 0.2207, 0.9285], ["N", 0.706, 0.9961, 0.6955], ["Zr", 0.8881, 0.0341, 0.6719], ["O", 0.0041, 0.9969, 0.6403], ["N", 0.9275, 0.0914, 0.9637], ["Zr", 0.1564, 0.7268, 0.8807], ["O", 0.9574, 0.5401, 0.7567], ["N", 0.6486, 0.8524, 0.9575], ["N", 0.89, 0.1938, 0.6457], ["O", 0.62, 0.199, 0.9036], ["Zr", 0.846, 0.8905, 0.9389], ["O", 0.0362, 0.6399, 0.916], ["Zr", 0.5656, 0.6132, 0.8174], ["Zr", 0.4948, 0.7974, 0.8705], ["O", 0.7398, 0.2773, 0.7001], ["O", 0.3071, 0.6556, 0.6404], ["Sr", 0.4872, 0.3294, 0.9257], ["Zr", 0.4316, 0.1043, 0.7665], ["Zr", 0.0585, 0.7637, 0.7656], ["O", 0.2537, 0.6276, 0.8937], ["Zr", 0.8866, 0.711, 0.7041], ["O", 0.4891, 0.4839, 0.6414], ["N", 0.0631, 0.0151, 0.9235], ["Sr", 0.6864, 0.4547, 0.7608], ["O", 0.9765, 0.4912, 0.9626], ["N", 0.8757, 0.7606, 0.7445], ["O", 0.8302, 0.8273, 0.6842], ["O", 0.3475, 0.854, 0.8529], ["O", 0.2454, 0.2825, 0.9047], ["O", 0.7075, 0.3344, 0.6414], ["N", 0.1049, 0.4269, 0.7805], ["O", 0.0491, 0.9294, 0.8513], ["Zr", 0.5385, 0.8677, 0.6686], ["Zr", 0.9841, 0.4953, 0.8009], ["Sr", 0.2553, 0.4348, 0.8666], ["N", 0.0956, 0.795, 0.6927], ["O", 0.8667, 0.2768, 0.8134], ["O", 0.5161, 0.9934, 0.6416], ["Zr", 0.137, 0.5388, 0.9359], ["O", 0.1645, 0.3733, 0.9582], ["Sr", 0.8314, 0.3706, 0.8775], ["O", 0.6315, 0.7163, 0.7787], ["O", 0.9274, 0.2659, 0.7382], ["O", 0.4948, 0.5162, 0.9591], ["O", 0.3156, 0.1531, 0.642], ["O", 0.5146, 0.4254, 0.8008], ["Zr", 0.655, 0.6448, 0.662], ["Zr", 0.8317, 0.8725, 0.7728], ["O", 0.6892, 0.3751, 0.9586], ["O", 0.4904, 0.9127, 0.9031], ["Zr", 0.9676, 0.2148, 0.779], ["Zr", 0.6739, 0.6315, 0.8818], ["O", 0.4238, 0.2583, 0.744], ["Zr", 0.844, 0.9653, 0.8544], ["O", 0.1393, 0.801, 0.9646], ["Zr", 0.8684, 0.3491, 0.6648], ["O", 0.17, 0.8438, 0.6387], ["N", 0.7391, 0.522, 0.9032], ["O", 0.2259, 0.2195, 0.8396], ["O", 0.6972, 0.5404, 0.6946], ["Sr", 0.4559, 0.6673, 0.7356], ["O", 0.5017, 0.643, 0.897], ["Zr", 0.7157, 0.1221, 0.7284], ["N", 0.6577, 0.9741, 0.8495], ["Zr", 0.1032, 0.475, 0.7369], ["O", 0.514, 0.4764, 0.8556], ["N", 0.1016, 0.1411, 0.7676], ["O", 0.7743, 0.8428, 0.8963], ["Zr", 0.2879, 0.8914, 0.7175], ["N", 0.8416, 0.7247, 0.9592], ["O", 0.3851, 0.1855, 0.8756], ["Sr", 0.5276, 0.2658, 0.6776], ["N", 0.7523, 0.7343, 0.8414], ["O", 0.5089, 0.672, 0.686], ["O", 0.9234, 0.0505, 0.8138], ["O", 0.9878, 0.1204, 0.8782], ["N", 0.0077, 0.6028, 0.8526], ["Zr", 0.847, 0.56, 0.9409], ["N", 0.2303, 0.9477, 0.7549], ["Zr", 0.4827, 0.0707, 0.8768], ["Zr", 0.2238, 0.2106, 0.7304], ["O", 0.8107, 0.6579, 0.6389], ["O", 0.4761, 0.9567, 0.7943], ["O", 0.2403, 0.6941, 0.7397], ["O", 0.2449, 0.9411, 0.8956], ["O", 0.4954, 0.0234, 0.7308], ["Zr", 0.6617, 0.1159, 0.8145], ["N", 0.417, 0.6631, 0.8311], ["O", 0.3462, 0.7943, 0.6871], ["O", 0.3403, 0.1212, 0.8046], ["O", 0.7767, 0.0251, 0.7632], ["N", 0.9899, 0.8593, 0.7952], ["Zr", 0.1622, 0.9973, 0.6654], ["N", 0.3183, 0.668, 0.9582], ["O", 0.021, 0.3585, 0.91], ["N", 0.3665, 0.1168, 0.9579], ["O", 0.6698, 0.8334, 0.6409], ["N", 0.2513, 0.4046, 0.7238], ["Sr", 0.2849, 0.4593, 0.67], ["Zr", 0.165, 0.0887, 0.8811], ["Zr", 0.4875, 0.6754, 0.9409], ["O", 0.3029, 0.0773, 0.6981], ["Zr", 0.9378, 0.7225, 0.83], ["O", 0.6497, 0.211, 0.7729], ["Zr", 0.1308, 0.0654, 0.8059], ["Zr", 0.2033, 0.9564, 0.9385], ["Zr", 0.3351, 0.7799, 0.8123], ["Zr", 0.4459, 0.283, 0.8341], ["Sr", 0.6051, 0.0698, 0.9441]]}, "structure_after_r2scan": {"lattice_angstrom": [[9.567, 5.524, 0.0], [-9.567, 5.524, 0.0], [0.0, 0.0, 46.664]], "sites_fractional": [["Ga", 0.0006, 0.5054, 0.5995], ["Ga", 0.1698, 0.8362, 0.5995], ["Ga", 0.9983, 0.9963, 0.6014], ["Ga", 0.1643, 0.331, 0.5935], ["Ga", 0.3312, 0.6661, 0.6016], ["Ga", 0.3358, 0.1652, 0.6028], ["Ga", 0.5013, 0.495, 0.6019], ["Ga", 0.6667, 0.8327, 0.601], ["Ga", 0.5039, 0.9999, 0.603], ["Ga", 0.6748, 0.3329, 0.6028], ["Ga", 0.8342, 0.6655, 0.601], ["Ga", 0.8398, 0.1677, 0.606], ["N", 0.1684, 0.6688, 0.5864], ["N", 0.3388, 0.0026, 0.5876], ["N", 0.1675, 0.1646, 0.5876], ["N", 0.3347, 0.4986, 0.5878], ["N", 0.499, 0.8308, 0.5878], ["N", 0.5038, 0.3301, 0.5888], ["N", 0.6643, 0.6647, 0.5874], ["N", 0.8346, 0.0014, 0.5885], ["N", 0.6732, 0.1653, 0.5889], ["N", 0.8329, 0.4997, 0.5865], ["N", 0.0007, 0.8333, 0.587], ["N", 0.9992, 0.3351, 0.5873], ["Ga", 0.167, 0.6672, 0.5452], ["Ga", 0.3351, 0.0007, 0.546], ["Ga", 0.167, 0.1642, 0.5451], ["Ga", 0.3357, 0.5021, 0.5452], ["Ga", 0.5001, 0.8338, 0.5461], ["Ga", 0.5012, 0.3326, 0.5466], ["Ga", 0.6666, 0.6668, 0.5459], ["Ga", 0.8332, 0.0009, 0.5464], ["Ga", 0.6677, 0.1664, 0.547], ["Ga", 0.8323, 0.4998, 0.5455], ["Ga", 0.9996, 0.8328, 0.5456], ["Ga", 0.997, 0.3329, 0.5451], ["N", 0.0, 0.5, 0.5319], ["N", 0.1667, 0.8333, 0.5319], ["N", 0.0, 0.0, 0.5319], ["N", 0.1667, 0.3333, 0.5319], ["N", 0.3333, 0.6667, 0.5319], ["N", 0.3333, 0.1667, 0.5319], ["N", 0.5, 0.5, 0.5319], ["N", 0.6667, 0.8333, 0.5319], ["N", 0.5, 0.0, 0.5319], ["N", 0.6667, 0.3333, 0.5319], ["N", 0.8333, 0.6667, 0.5319], ["N", 0.8333, 0.1667, 0.5319], ["Ga", 0.0, 0.5, 0.49], ["Ga", 0.1667, 0.8333, 0.49], ["Ga", 0.0, 0.0, 0.49], ["Ga", 0.1667, 0.3333, 0.49], ["Ga", 0.3333, 0.6667, 0.49], ["Ga", 0.3333, 0.1667, 0.49], ["Ga", 0.5, 0.5, 0.49], ["Ga", 0.6667, 0.8333, 0.49], ["Ga", 0.5, 0.0, 0.49], ["Ga", 0.6667, 0.3333, 0.49], ["Ga", 0.8333, 0.6667, 0.49], ["Ga", 0.8333, 0.1667, 0.49], ["N", 0.1667, 0.6667, 0.4762], ["N", 0.3333, 1.0, 0.4762], ["N", 0.1667, 0.1667, 0.4762], ["N", 0.3333, 0.5, 0.4762], ["N", 0.5, 0.8333, 0.4762], ["N", 0.5, 0.3333, 0.4762], ["N", 0.6667, 0.6667, 0.4762], ["N", 0.8333, 1.0, 0.4762], ["N", 0.6667, 0.1667, 0.4762], ["N", 0.8333, 0.5, 0.4762], ["N", 0.0, 0.8333, 0.4762], ["N", 1.0, 0.3333, 0.4762], ["Ga", 0.1667, 0.6667, 0.4343], ["Ga", 0.3333, 1.0, 0.4343], ["Ga", 0.1667, 0.1667, 0.4343], ["Ga", 0.3333, 0.5, 0.4343], ["Ga", 0.5, 0.8333, 0.4343], ["Ga", 0.5, 0.3333, 0.4343], ["Ga", 0.6667, 0.6667, 0.4343], ["Ga", 0.8333, 1.0, 0.4343], ["Ga", 0.6667, 0.1667, 0.4343], ["Ga", 0.8333, 0.5, 0.4343], ["Ga", 0.0, 0.8333, 0.4343], ["Ga", 1.0, 0.3333, 0.4343], ["N", 0.0, 0.5, 0.4206], ["N", 0.1667, 0.8333, 0.4206], ["N", 0.0, 0.0, 0.4206], ["N", 0.1667, 0.3333, 0.4206], ["N", 0.3333, 0.6667, 0.4206], ["N", 0.3333, 0.1667, 0.4206], ["N", 0.5, 0.5, 0.4206], ["N", 0.6667, 0.8333, 0.4206], ["N", 0.5, 0.0, 0.4206], ["N", 0.6667, 0.3333, 0.4206], ["N", 0.8333, 0.6667, 0.4206], ["N", 0.8333, 0.1667, 0.4206], ["Ga", 0.0, 0.5, 0.3786], ["Ga", 0.1667, 0.8333, 0.3786], ["Ga", 0.0, 0.0, 0.3786], ["Ga", 0.1667, 0.3333, 0.3786], ["Ga", 0.3333, 0.6667, 0.3786], ["Ga", 0.3333, 0.1667, 0.3786], ["Ga", 0.5, 0.5, 0.3786], ["Ga", 0.6667, 0.8333, 0.3786], ["Ga", 0.5, 0.0, 0.3786], ["Ga", 0.6667, 0.3333, 0.3786], ["Ga", 0.8333, 0.6667, 0.3786], ["Ga", 0.8333, 0.1667, 0.3786], ["N", 0.1667, 0.6667, 0.3649], ["N", 0.3333, 1.0, 0.3649], ["N", 0.1667, 0.1667, 0.3649], ["N", 0.3333, 0.5, 0.3649], ["N", 0.5, 0.8333, 0.3649], ["N", 0.5, 0.3333, 0.3649], ["N", 0.6667, 0.6667, 0.3649], ["N", 0.8333, 1.0, 0.3649], ["N", 0.6667, 0.1667, 0.3649], ["N", 0.8333, 0.5, 0.3649], ["N", 0.0, 0.8333, 0.3649], ["N", 1.0, 0.3333, 0.3649], ["H", 0.3333, 1.0, 0.3431], ["H", 0.1667, 0.1667, 0.3431], ["H", 0.3333, 0.5, 0.3431], ["H", 0.5, 0.8333, 0.3431], ["H", 0.6667, 0.6667, 0.3431], ["H", 0.6667, 0.1667, 0.3431], ["H", 0.8333, 0.5, 0.3431], ["H", 0.0, 0.8333, 0.3431], ["H", 1.0, 0.3333, 0.3431], ["Ga", 0.9952, 0.4988, 0.002], ["Ga", 0.1602, 0.8289, 0.0031], ["Ga", 0.9937, 0.0121, 0.9991], ["Ga", 0.1704, 0.3411, 0.9976], ["Ga", 0.326, 0.6666, 0.9986], ["Ga", 0.3389, 0.161, 0.9958], ["Ga", 0.4988, 0.5019, 0.9986], ["Ga", 0.6618, 0.8346, 0.9986], ["Ga", 0.4951, 0.0003, 0.0083], ["Ga", 0.67, 0.3427, 0.9976], ["Ga", 0.8331, 0.6812, 0.9994], ["Ga", 0.8508, 0.1571, 0.9971], ["N", 0.1626, 0.6628, 0.0153], ["N", 0.3284, 0.9978, 0.0159], ["N", 0.1721, 0.1721, 0.0107], ["N", 0.3335, 0.503, 0.0133], ["N", 0.4945, 0.8319, 0.0141], ["N", 0.4993, 0.3329, 0.012], ["N", 0.6618, 0.6683, 0.0136], ["N", 0.8248, 0.9924, 0.0164], ["N", 0.6731, 0.1681, 0.009], ["N", 0.8321, 0.5085, 0.0137], ["N", 0.9994, 0.8452, 0.0141], ["N", 0.9996, 0.331, 0.0132], ["Ga", 0.1669, 0.6658, 0.0562], ["Ga", 0.3307, 0.0003, 0.057], ["Ga", 0.1679, 0.1677, 0.0539], ["Ga", 0.3332, 0.4999, 0.0548], ["Ga", 0.4996, 0.8305, 0.0561], ["Ga", 0.4993, 0.3335, 0.0543], ["Ga", 0.666, 0.6667, 0.055], ["Ga", 0.8321, 0.9984, 0.0565], ["Ga", 0.671, 0.1697, 0.055], ["Ga", 0.8332, 0.5022, 0.0553], ["Ga", 0.9987, 0.8352, 0.0555], ["Ga", 0.0006, 0.3327, 0.0551], ["N", 0.0, 0.5, 0.0694], ["N", 0.1667, 0.8333, 0.0694], ["N", 0.0, 0.0, 0.0694], ["N", 0.1667, 0.3333, 0.0694], ["N", 0.3333, 0.6667, 0.0694], ["N", 0.3333, 0.1667, 0.0694], ["N", 0.5, 0.5, 0.0694], ["N", 0.6667, 0.8333, 0.0694], ["N", 0.5, 0.0, 0.0694], ["N", 0.6667, 0.3333, 0.0694], ["N", 0.8333, 0.6667, 0.0694], ["N", 0.8333, 0.1667, 0.0694], ["Ga", 0.0, 0.5, 0.1113], ["Ga", 0.1667, 0.8333, 0.1113], ["Ga", 0.0, 0.0, 0.1113], ["Ga", 0.1667, 0.3333, 0.1113], ["Ga", 0.3333, 0.6667, 0.1113], ["Ga", 0.3333, 0.1667, 0.1113], ["Ga", 0.5, 0.5, 0.1113], ["Ga", 0.6667, 0.8333, 0.1113], ["Ga", 0.5, 0.0, 0.1113], ["Ga", 0.6667, 0.3333, 0.1113], ["Ga", 0.8333, 0.6667, 0.1113], ["Ga", 0.8333, 0.1667, 0.1113], ["N", 0.1667, 0.6667, 0.125], ["N", 0.3333, 1.0, 0.125], ["N", 0.1667, 0.1667, 0.125], ["N", 0.3333, 0.5, 0.125], ["N", 0.5, 0.8333, 0.125], ["N", 0.5, 0.3333, 0.125], ["N", 0.6667, 0.6667, 0.125], ["N", 0.8333, 1.0, 0.125], ["N", 0.6667, 0.1667, 0.125], ["N", 0.8333, 0.5, 0.125], ["N", 0.0, 0.8333, 0.125], ["N", 1.0, 0.3333, 0.125], ["Ga", 0.1667, 0.6667, 0.167], ["Ga", 0.3333, 1.0, 0.167], ["Ga", 0.1667, 0.1667, 0.167], ["Ga", 0.3333, 0.5, 0.167], ["Ga", 0.5, 0.8333, 0.167], ["Ga", 0.5, 0.3333, 0.167], ["Ga", 0.6667, 0.6667, 0.167], ["Ga", 0.8333, 1.0, 0.167], ["Ga", 0.6667, 0.1667, 0.167], ["Ga", 0.8333, 0.5, 0.167], ["Ga", 0.0, 0.8333, 0.167], ["Ga", 1.0, 0.3333, 0.167], ["N", 0.0, 0.5, 0.1807], ["N", 0.1667, 0.8333, 0.1807], ["N", 0.0, 0.0, 0.1807], ["N", 0.1667, 0.3333, 0.1807], ["N", 0.3333, 0.6667, 0.1807], ["N", 0.3333, 0.1667, 0.1807], ["N", 0.5, 0.5, 0.1807], ["N", 0.6667, 0.8333, 0.1807], ["N", 0.5, 0.0, 0.1807], ["N", 0.6667, 0.3333, 0.1807], ["N", 0.8333, 0.6667, 0.1807], ["N", 0.8333, 0.1667, 0.1807], ["Ga", 0.0, 0.5, 0.2226], ["Ga", 0.1667, 0.8333, 0.2226], ["Ga", 0.0, 0.0, 0.2226], ["Ga", 0.1667, 0.3333, 0.2226], ["Ga", 0.3333, 0.6667, 0.2226], ["Ga", 0.3333, 0.1667, 0.2226], ["Ga", 0.5, 0.5, 0.2226], ["Ga", 0.6667, 0.8333, 0.2226], ["Ga", 0.5, 0.0, 0.2226], ["Ga", 0.6667, 0.3333, 0.2226], ["Ga", 0.8333, 0.6667, 0.2226], ["Ga", 0.8333, 0.1667, 0.2226], ["N", 0.1667, 0.6667, 0.2363], ["N", 0.3333, 1.0, 0.2363], ["N", 0.1667, 0.1667, 0.2363], ["N", 0.3333, 0.5, 0.2363], ["N", 0.5, 0.8333, 0.2363], ["N", 0.5, 0.3333, 0.2363], ["N", 0.6667, 0.6667, 0.2363], ["N", 0.8333, 1.0, 0.2363], ["N", 0.6667, 0.1667, 0.2363], ["N", 0.8333, 0.5, 0.2363], ["N", 0.0, 0.8333, 0.2363], ["N", 1.0, 0.3333, 0.2363], ["H", 0.3333, 1.0, 0.2582], ["H", 0.1667, 0.1667, 0.2582], ["H", 0.3333, 0.5, 0.2582], ["H", 0.5, 0.8333, 0.2582], ["H", 0.6667, 0.6667, 0.2582], ["H", 0.6667, 0.1667, 0.2582], ["H", 0.8333, 0.5, 0.2582], ["H", 0.0, 0.8333, 0.2582], ["H", 1.0, 0.3333, 0.2582], ["O", 0.084, 0.1111, 0.694], ["N", 0.1307, 0.7114, 0.8034], ["O", 0.062, 0.4905, 0.6901], ["O", 0.0001, 0.5208, 0.6387], ["O", 0.826, 0.5518, 0.8047], ["N", 0.5823, 0.1952, 0.8408], ["Zr", 0.1559, 0.6771, 0.6643], ["Zr", 0.0672, 0.2162, 0.9278], ["N", 0.7124, 0.9992, 0.6957], ["Zr", 0.8957, 0.0371, 0.6731], ["O", 0.0069, 0.9976, 0.6408], ["N", 0.9255, 0.089, 0.9636], ["Zr", 0.1568, 0.7212, 0.8804], ["O", 0.9591, 0.5398, 0.7572], ["N", 0.6499, 0.8487, 0.9578], ["N", 0.8934, 0.1938, 0.646], ["O", 0.6211, 0.1942, 0.9037], ["Zr", 0.8464, 0.8863, 0.9385], ["O", 0.0394, 0.6404, 0.9161], ["Zr", 0.565, 0.607, 0.8173], ["Zr", 0.4971, 0.7945, 0.8699], ["O", 0.7408, 0.2779, 0.7007], ["O", 0.3035, 0.6488, 0.6404], ["Sr", 0.489, 0.3271, 0.9251], ["Zr", 0.4326, 0.1014, 0.767], ["Zr", 0.0606, 0.7633, 0.7655], ["O", 0.2526, 0.6212, 0.8941], ["Zr", 0.887, 0.7102, 0.7044], ["O", 0.4901, 0.4836, 0.6416], ["N", 0.0648, 0.0112, 0.9244], ["Sr", 0.6865, 0.4542, 0.7608], ["O", 0.9783, 0.4905, 0.9626], ["N", 0.8761, 0.7575, 0.7448], ["O", 0.8332, 0.8287, 0.6842], ["O", 0.3482, 0.8494, 0.8529], ["O", 0.2452, 0.2786, 0.9047], ["O", 0.7068, 0.3313, 0.6416], ["N", 0.1047, 0.4265, 0.7816], ["O", 0.0467, 0.9254, 0.8518], ["Zr", 0.5425, 0.8683, 0.6695], ["Zr", 0.9834, 0.4938, 0.8018], ["Sr", 0.2534, 0.4303, 0.8657], ["N", 0.0961, 0.7911, 0.6933], ["O", 0.8664, 0.2749, 0.8143], ["O", 0.5165, 0.9885, 0.6416], ["Zr", 0.137, 0.5347, 0.9354], ["O", 0.163, 0.3691, 0.958], ["Sr", 0.8304, 0.3645, 0.8766], ["O", 0.631, 0.7098, 0.7787], ["O", 0.9291, 0.2664, 0.7389], ["O", 0.4946, 0.5176, 0.9588], ["O", 0.3165, 0.1534, 0.6419], ["O", 0.513, 0.4188, 0.801], ["Zr", 0.6556, 0.6449, 0.6623], ["Zr", 0.8297, 0.8684, 0.7733], ["O", 0.6906, 0.3744, 0.9588], ["O", 0.4903, 0.906, 0.9034], ["Zr", 0.9687, 0.2134, 0.7796], ["Zr", 0.6743, 0.628, 0.8815], ["O", 0.4262, 0.256, 0.7438], ["Zr", 0.8465, 0.9627, 0.8545], ["O", 0.1386, 0.8001, 0.9651], ["Zr", 0.8682, 0.3471, 0.6653], ["O", 0.172, 0.8422, 0.6389], ["N", 0.7425, 0.5198, 0.9028], ["O", 0.2265, 0.2138, 0.8406], ["O", 0.6959, 0.5406, 0.695], ["Sr", 0.4591, 0.6661, 0.7363], ["O", 0.5012, 0.6385, 0.8963], ["Zr", 0.7173, 0.1231, 0.7294], ["N", 0.6613, 0.9721, 0.8498], ["Zr", 0.1043, 0.4752, 0.7378], ["O", 0.5153, 0.4723, 0.8557], ["N", 0.11, 0.1483, 0.7691], ["O", 0.7722, 0.8387, 0.8967], ["Zr", 0.292, 0.8901, 0.7176], ["N", 0.8407, 0.7208, 0.959], ["O", 0.3871, 0.1821, 0.8763], ["Sr", 0.5302, 0.2705, 0.6786], ["N", 0.7521, 0.7329, 0.8416], ["O", 0.5117, 0.6725, 0.6863], ["O", 0.9255, 0.05, 0.8141], ["O", 0.9878, 0.1153, 0.8797], ["N", 0.0085, 0.5965, 0.8524], ["Zr", 0.8479, 0.5576, 0.9405], ["N", 0.2323, 0.9464, 0.7546], ["Zr", 0.4824, 0.065, 0.8771], ["Zr", 0.2272, 0.2153, 0.7316], ["O", 0.8113, 0.6566, 0.6391], ["O", 0.4762, 0.9542, 0.7946], ["O", 0.2442, 0.6926, 0.7406], ["O", 0.2451, 0.9368, 0.8954], ["O", 0.4975, 0.019, 0.7313], ["Zr", 0.663, 0.1112, 0.8148], ["N", 0.4163, 0.6585, 0.831], ["O", 0.347, 0.7904, 0.6871], ["O", 0.3405, 0.1176, 0.8048], ["O", 0.7787, 0.023, 0.7634], ["N", 0.9891, 0.8571, 0.7951], ["Zr", 0.1665, 0.9953, 0.6656], ["N", 0.3188, 0.666, 0.9582], ["O", 0.0176, 0.354, 0.9099], ["N", 0.3665, 0.1152, 0.9581], ["O", 0.6669, 0.8296, 0.641], ["N", 0.2549, 0.4081, 0.7247], ["Sr", 0.2856, 0.4566, 0.671], ["Zr", 0.1668, 0.0848, 0.8811], ["Zr", 0.4875, 0.6763, 0.94], ["O", 0.3096, 0.071, 0.697], ["Zr", 0.9388, 0.7195, 0.83], ["O", 0.6513, 0.2081, 0.7725], ["Zr", 0.132, 0.0626, 0.8063], ["Zr", 0.2062, 0.9526, 0.9383], ["Zr", 0.3331, 0.7756, 0.8119], ["Zr", 0.4465, 0.2783, 0.8345], ["Sr", 0.6155, 0.0662, 0.9433]]}, "definitions": "The barrier for holes is the channel's valence edge less the insulator's, and that for electrons is the insulator's conduction edge less the channel's. By our own rule, the glass's valence edge passes over one filled level for every 20 anions, which in oxides usually puts it 0.2 to 0.7 eV under the highest, and with nitrogen can put it further. Its conduction edge passes over up to as many empty levels that are spread over fewer than ten atoms.", "run_times": ["r²SCAN and HSE06 on the channel's crystal (4 atoms): 11 s on 16 vCPUs (Intel Xeon).", "melt, quench and vibrations of the glass with PET-MAD, 6 runs (103 atoms): 881 to 2,133 s each on 4 vCPUs (AMD EPYC, Intel Xeon).", "r²SCAN relaxation of the glass in the DFT code, 6 runs (103 atoms): 178 to 1,825 s each on 16 vCPUs (AMD EPYC).", "levels of the glass in the DFT code, once with HSE06 and twice with dielectric-dependent PBE0, 6 runs (103 atoms): 225 to 472 s each on 16 vCPUs (AMD EPYC, Intel Xeon).", "melt and quench of the insulator on the channel with PET-MAD, 10 runs (284 atoms): 1,249 to 4,501 s each on 16 vCPUs (AMD EPYC).", "r²SCAN relaxation of the stack in the DFT code, 10 runs (374 atoms): 366 to 1,311 s each on 16 vCPUs (AMD EPYC, Intel Xeon)."]}